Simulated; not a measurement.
{"step": "MoO(HCl)(NH)Cl3* → MoO(NH)Cl3* + HCl*", "face": "β-Mo₂N(001)", "about": "Part of a network of reactions for the thermal atomic layer deposition of Mo2N on itself. The slab was cut from the crystal at rev-vdW-DF2's lattice (a = 4.244, c = 7.987 Å), and is 10.3 Å thick, with its lowest 67% of atoms held and Mo and N outermost. In rev-vdW-DF2 it had the lowest surface energy of 12 endings with the film's own formula, of 8 low-index faces that aren't polar, each in its smallest cell. In rev-vdW-DF2's tests of this slab with Cl, CO and an adatom, a finer k-mesh than the energies' moved an energy of adsorption by up to 0.03 eV (1.3%), a wider cell (where the site was the same) by 0.01 eV (0.4%), and more held layers by 0.01 eV (0.6%), where the percentages are of those energies' mean size. In rev-vdW-DF2 3.5% of the bulk crystal's phonon modes are imaginary, down to 125i cm⁻¹, so it may distort, though this slab didn't. By that functional's static energies this ending would take up more N wherever the film is stable, so a lone fragment here binds to a face that would probably be partly covered. Vibrations are taken on a rigid slab, so by the reduced mass the stretch of a bond to one of its N, other than H's, can be a quarter or more too low. The film is taken to be this form of the crystal, though it may grow in another, or be amorphous.", "method": "Plane-wave PAW DFT in our DFT code. rev-vdW-DF2 made the structures and vibrations, from starts that learned potentials proposed, and r²SCAN+rVV10, optB88-vdW and RPBE are single points on those structures. optB88-vdW is close kin to rev-vdW-DF2, so their agreement shows little, and RPBE has no dispersion, so it binds large fragments too weakly. A star marks what is adsorbed. Each fragment is alone in its cell on a clean face, where a film that grows is crowded and rough. Energies are electronic, with no zero-point energy unless they say so. The slab is Mo72N36, with its lowest 72 atoms held, in a cell of 1.08 nm² by 27.5 Å, with a dipole correction. Its k-mesh is 2×2 shifted for structures and 3×3 shifted for energies, which are extrapolated from a Gaussian smearing of 0.2 eV. Each energy had a search for lower electronic states. rev-vdW-DF2's also tested for a magnet, and the other methods have spin only where it found one. Wavenumbers are with the slab held still, so by the reduced mass the stretch of a bond to one of its atoms is too low, by up to about half where that atom is much the lighter. Reactants and products are each at their lowest found, and apart, from runs that aren't among those timed here. Atoms count as bonded within 1.22 times the sum of their covalent radii plus 0.1 Å, and hollows of different stacking aren't told apart.", "search": "The learned potential PET-MAD began 18 scans and 40 guesses with the bonds half made, and refined the lowest, which it also tried at 24 other places. Another learned potential climbed from 32 copies of the lowest tops. DFT tried 2 of the lowest paths, and a lower one may exist. Moves between sites and conformers are taken to be faster than the step. One calculator jumped between all these structures, which is the likely cause of any warning on its trajectory's energy.", "known_errors": ["Against 15 barriers of small molecules on Ru, Rh, Ir and NiAl, derived from measurements (three are those of functionals that match molecular beams, one of them RPBE), the mean absolute error was 0.41 eV (46% of the mean size) in rev-vdW-DF2, 0.50 (55%) in r²SCAN+rVV10, 0.35 (39%) in optB88-vdW and 0.16 (18%) in RPBE. On average rev-vdW-DF2 put the 7 from the gas 0.56 eV (77%) too low, the 5 splittings on the surface 0.29 eV (31%) too low and the 3 recombinations 0.28 eV (22%) too high. In rev-vdW-DF2, 29 differences between them of over 0.2 eV (0.87 on average) were 58% off, and 86% had the right sign. So rev-vdW-DF2 missed our pass mark (0.2 eV and 25%, with differences under 50% off and 85% right in sign). RPBE met it. Trends between faces are barely tested. No measured case had a halogen, a precursor or a large ligand, or was on Mo or a silicide.", "In all 26 whole reactions that were checked against tabulated enthalpies (of metal halides, carbonyls and RuO₄), all four methods put the way from the gaseous precursor to the film too far uphill, by a mean 1.6 to 1.9 eV a molecule (47% to 57% of the mean size). Their spread doesn't show this error, and how it's shared among the steps is unknown.", "A random 162 steps were searched again on PET-MAD alone, about three times as hard and from another seed. In rev-vdW-DF2 its top was over 0.1 eV lower (about 14% of a typical barrier) in 24, and that much higher in 11. Only 10 of the lower ones were converged saddles that lead to the products, and those were at most 0.5 eV lower.", "As a test of the program alone, VASP made r²SCAN+rVV10 single points on the same structures for 1099 steps of smaller fragments without spin. Its barriers differed from our DFT code's by a mean 0.004 eV (0.6% of their mean size), and by at most 0.03."], "outcome": "On the lowest proposed path DFT found no saddle, and its start relaxed straight to the products. The top is no stationary point: DFT relaxed it with its reacting coordinates held where PET-MAD's path was highest, and with springs on any other bond within the adsorbate that was about to part.", "top_above_the_reactants_eV": {"rev-vdW-DF2": -0.01, "r²SCAN+rVV10": 0.15, "optB88-vdW": -0.02, "RPBE": -0.1, "range": "0.25 eV, of values near zero (0.17 eV without RPBE)"}, "reaction_energy_eV": {"rev-vdW-DF2": -1.42, "r²SCAN+rVV10": -1.31, "optB88-vdW": -1.31, "RPBE": -1.42, "range": "0.11 eV, 8% of their mean size (0.11 eV without RPBE)", "signs": "agree"}, "rates": {"about": "By transition-state theory, at kT/h over the highest in free energy of the top and the two sides, with no tunnelling, diffusion or count of equivalent paths. Where two fragments meet, a constant is per site, and is to be multiplied by both coverages. The adsorbate's atoms vibrate harmonically on a rigid slab, with imaginary modes and those under 50 cm⁻¹ raised to that, which understates the entropy of what is loosely bound.", "°C": [200, 300, 400], "forward": {"rev-vdW-DF2_zero_point_change_to_the_top_eV": 0.01, "rev-vdW-DF2_prefactor_over_the_top_at_300_°C_per_s": "5.4e+12", "log10_rate_constant_per_s": {"rev-vdW-DF2": [12.7, 12.7, 12.7], "r²SCAN+rVV10": [10.9, 11.3, 11.5], "optB88-vdW": [12.8, 12.8, 12.8], "RPBE": [13.0, 13.1, 13.1], "range": [2.1, 1.8, 1.6], "range_without_RPBE": [1.9, 1.5, 1.3]}}, "backward": {"rev-vdW-DF2_zero_point_change_to_the_top_eV": -0.02, "rev-vdW-DF2_prefactor_over_the_top_at_300_°C_per_s": "1.1e+12", "log10_rate_constant_per_s": {"rev-vdW-DF2": [-2.8, -0.2, 1.6], "r²SCAN+rVV10": [-3.4, -0.7, 1.2], "optB88-vdW": [-1.5, 0.9, 2.5], "RPBE": [-2.5, 0.1, 2.0], "range": [1.9, 1.6, 1.3], "range_without_RPBE": [1.9, 1.6, 1.3]}}}, "in_rev-vdW-DF2": {"apart": {"MoO(HCl)(NH)Cl3*": "Mo to 1 Mo; Cl to 1 Mo (×2); N to 2 Mo; O to 2 Mo", "MoO(NH)Cl3*": "Mo to 4 Mo; Cl to 1 Mo (×2); N to 1 Mo; O to 1 Mo", "HCl*": "Cl to 1 Mo"}, "along_the_path": {"top": {"eV_against_the_top_on_the_structures_mesh": 0.0, "parting_Mo1–Cl2_Å": 3.18, "bonded": "Mo to 1 Mo; Cl to 1 Mo (×2); N to 2 Mo; O to 1 Mo"}, "after": {"eV_against_the_top_on_the_structures_mesh": -0.08, "parting_Mo1–Cl2_Å": 3.98, "bonded": "Mo to 2 Mo; Cl to 1 Mo (×2); N to 2 Mo; O to 1 Mo"}}, "at_the_top": {"bonds_to_the_slab_Å": {"Mo1–Mo(s)": [2.53], "Cl5–Mo(s)": [2.49], "Cl6–Mo(s)": [2.53], "N7–Mo(s)": [2.08, 2.19], "O9–Mo(s)": [1.96]}, "own_bonds_Å": {"Cl2–H3": 1.32, "Mo1–Cl4": 2.42, "Mo1–Cl5": 2.45, "Mo1–Cl6": 2.6, "Mo1–N7": 2.09, "N7–H8": 1.04, "Mo1–O9": 1.87}, "bader_charge_e": -1.85, "bader_charges_e": {"Mo1": 1.67, "Cl2": -0.36, "H3": 0.33, "Cl4": -0.55, "Cl5": -0.55, "Cl6": -0.58, "N7": -1.18, "H8": 0.35, "O9": -0.98}, "work_function_eV": {"clean": 4.15, "with_it": 5.4}, "d_band_centre_of_the_bonded_atoms_when_clean_eV": -0.33, "largest_move_of_a_slab_atom_Å": 0.36, "wavenumbers_cm-1": "28i 10 62 66 82 96 110 139 148 174 197 229 237 252 275 286 308 391 411 442 460 527 578 710 926 2403 3223", "structure_Å": "Mo1 0.00 0.00 2.17; Cl2 -0.42 -1.90 4.69; H3 -0.19 -0.64 5.00; Cl4 0.20 1.27 4.23; Cl5 -2.44 0.24 2.22; Cl6 2.59 -0.11 2.20; N7 0.42 1.87 1.34; H8 1.35 2.04 1.76; O9 -0.14 -1.77 1.60; Mo(s) 0.19 0.45 -0.31; Mo(s) -2.93 0.31 -0.21; Mo(s) 3.12 0.37 -0.23; Mo(s) 0.16 3.25 -0.20; Mo(s) -0.01 -2.59 -0.18"}}, "notes": ["In RPBE the top lies below the reactants or the products, so the barrier is only the rise to the higher of those."], "doubts": ["Some of these results are doubtful; see the notes after them."], "notes_on_the_results": {"doubts": ["MoO(HCl)(NH)Cl3* has a moment in r²SCAN+rVV10 that differs from rev-vdW-DF2's by over 2 μB, so that energy may include the slab's own magnetism."]}, "run_times": ["a search for a fragment's poses with the learned potential PET-MAD (117 atoms): 1,939 s on 16 vCPUs (AMD EPYC).", "a search for a step's saddles with the learned potential PET-MAD (117 atoms): 2,420 s on 16 vCPUs (AMD EPYC).", "rev-vdW-DF2 search for a saddle and its ends in our DFT code, with the learned potential PET-MAD choosing the steps (117 atoms): 2,581 s on 16 vCPUs (Intel Xeon).", "rev-vdW-DF2 relaxation of a slab in our DFT code (108 atoms): 56 s on 16 vCPUs (AMD EPYC).", "rev-vdW-DF2 single point on a slab in our DFT code, with a search for lower electronic states, 3 runs (108 to 117 atoms): 31 to 1,487 s each on 16 vCPUs (AMD EPYC, Intel Xeon).", "r²SCAN+rVV10 single point on a slab in our DFT code, with a search for lower electronic states, 2 runs (108 to 117 atoms): 227 to 446 s each on 16 vCPUs (AMD EPYC, Intel Xeon).", "optB88-vdW single point on a slab in our DFT code, with a search for lower electronic states, 2 runs (108 to 117 atoms): 87 to 95 s each on 16 vCPUs (AMD EPYC, Intel Xeon).", "RPBE single point on a slab in our DFT code, with a search for lower electronic states, 2 runs (108 to 117 atoms): 122 to 272 s each on 16 vCPUs (Intel Xeon).", "searches for saddles and their ends with a learned potential, and not DFT (117 atoms): 42 s on one shared H100.", "rev-vdW-DF2 force constants of an adsorbate by finite differences in our DFT code, 2 runs (117 atoms): 591 to 2,087 s each on 16 vCPUs (AMD EPYC, Intel Xeon)."]}